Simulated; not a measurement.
{"formula": "Cs2CrCl6", "space_group": "P6_3mc", "property": "magnetic ordering temperature, exchange couplings and magnons", "method": {"name": "r²SCAN+U+rVV10 (U = 1 eV on Cr) fit to collinear orders' energies, with a classical Monte Carlo", "program": "The DFT code and UppASD 6.0.2", "known_error": "On oxides and fluorides with a U it was mostly too low, and came within a quarter of the measured ordering temperature for 7 of 9 in our first test but only 1 of 11 in a second, where it gave 0.1 to 2 times the measured one, and it was far too high for a ferromagnetic iodide."}, "notes": ["The couplings are from the energies of collinear orders, with the relaxed crystal held. 9 runs were made, in cells of up to 36 atoms. The k-meshes have 24 to 48 points.", "The Curie–Weiss temperature is much rougher than an ordering temperature, and can have the wrong sign where couplings compete.", "A coupling's neighbours are the number of such pairs that an atom of its first site has, on average.", "With the same couplings, quantum spins S would have mean-field and Curie–Weiss temperatures (S + 1)/S times as large as these classical ones.", "With a U the couplings and magnons may still be too strong. Classical spins order too low, which can hide that in the temperature.", "The remaining notes are on the crystal's structure and ground state.", "In our tests on five chlorides and bromides, the gap in r²SCAN with a U was up to 1.5 eV too narrow.", "r²SCAN+U+rVV10 can choose the wrong magnetic order, or give one to a crystal that really has none."], "caution": "Some of these results are doubtful; see the notes after them.", "structure": {"cell": {"a": 7.117, "c": 11.541}, "sites": [["Cs", "2a", 0, 0, 0], ["Cs", "2b", "1/3", "2/3", 0.2417], ["Cr", "2b", "1/3", "2/3", 0.8646], ["Cl", "6c", 0.1794, 0.8206, 0.752], ["Cl", "6c", 0.4857, 0.5143, 0.9807]], "relaxed_in": "r²SCAN+U+rVV10 (U = 1 eV on Cr)", "starting_structure": "a calculated one from the Alexandria database"}, "values": {"curie_temperature_K": 9.3, "mean_field_temperature_K": 12, "curie_weiss_temperature_K": 12, "model_keeps_the_order": true, "magnon_bandwidth_meV": 4.4, "spin_wave_stiffness_meV_Å2": 25, "exchange_stiffness_pJ_per_m": 0.08, "mean_spins_with_what_they_induce_μB": {"Cr": 2.0}, "chief_couplings": [{"pair": "Cr–Cr", "distance_Å": 7.08, "neighbours": 6, "J_meV": 0.37}, {"pair": "Cr–Cr", "distance_Å": 7.12, "neighbours": 6, "J_meV": 0.15}]}, "ground_state": {"method": "r²SCAN+U+rVV10", "program": "dft", "energy_above_hull_meV_per_atom": 64, "magnetic_order": "ferromagnetic"}, "notes_on_the_results": {"notes": ["They are fitted to E = −Σ J e·e over pairs of unit vectors, so a positive J favours parallel spins. There are 2 couplings, out to 7.1 Å, which take in those of longer bonds. The fit misses the energies by 0.03 meV per spin, where those energies span 2.2 meV per spin. So large a misfit could hide weak couplings that matter, so the results are rough.", "All of one atom's couplings add up to: Cr +3.07 meV.", "In the model this order is stable against every small turn, so no spiral, canting or other order lies lower.", "The magnons are from linear spin-wave theory without anisotropy. Their stiffness is the geometric mean of three principal values that run from 20 to 36 meV Å².", "The remaining notes are on the crystal's structure and ground state.", "Another structure of this formula, one built by analogy with a form of Cs₂MnCl₆, in space group Fm-3m, lies 8 meV per atom below the crystal."]}, "run_times": {"this_property": ["r²SCAN+U+rVV10 single point, 8 runs (spin-polarised): from 16 s (18 atoms, 48 k-points) to 51 s (36 atoms, 24 k-points) on 16 vCPUs (Intel Xeon), summing to 4.8 min.", "r²SCAN+U+rVV10 single point (18 atoms, 48 k-points, spin-polarised): 30 s on 4 vCPUs (Intel Xeon).", "UppASD, classical Heisenberg Monte Carlo temperature scan with the model's ground state and spin waves (2 spins and 12 couplings per cell, supercells of some thousands of spins): 15 s on 16 vCPUs (Intel Xeon).", "Together these used 83 vCPU-minutes."]}}